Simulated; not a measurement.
{"material": "amorphous La₀.₆Hf₀.₄O₁.₇ on GaN", "family": "amorphous insulators on GaN and silicon carbide", "design": {"channel": "GaN", "host": "La", "guest": "Hf", "share": 0.4, "nitrogen": 0}, "what": "one periodic stack of amorphous La₀.₆Hf₀.₄O₁.₇ and GaN(0001), with two interfaces", "formula": "Ga120Hf15La22H18N120O72", "method": "Quenched from the melt with the learned potential PET-MAD, and partly relaxed in r²SCAN with the channel's inner planes held. The barriers use this stack's line-up, HSE06 edges for the channel, and dielectric-dependent PBE0 edges for the vibrating glass. The channel is two mirrored halves, whose backs are capped with hydrogen and face each other across a gap.", "check_against_measurements": {"summary": "Barriers for holes were compared with 18 photoemission values from three groups, mostly of simple oxides on GaN. A change of insulator within one group's values was 0.63 eV off, against 1.03 eV for predicting no change, but among the metal oxides alone it was hardly better than predicting no change. Barriers for electrons failed the same check (1.6 eV off, no better than no change), and oxynitrides, the interface's own dipole and the other properties are unchecked.", "properties": {"barrier for holes": {"bar": "missed, with an error in a change of 0.63 eV, where 0.5 was allowed and predicting no change gives 1.03", "least_change_taken_as_resolved": "0.65 eV"}}, "failed": {"barrier for electrons": "an error in a change of 1.63 eV, against a bar of 0.50 and 1.60 for predicting no change"}}, "known_limit": "Against 12 measured cases on GaN and SiC, ten of this method's conduction edges were within about 0.8 eV, as often high as low. MgO's was about 3 eV too low, and that of an oxide of Al and Ti 1.5 eV too high. So a change in the barrier for electrons between insulators was no better than predicting none.", "caveats": ["By our own rule, a cell is partly crystallised if its cations' strongest Bragg peak is over half a perfect crystal's. Glassy ones have 0.15 to 0.4 of it, and some lie between.", "The hybrid's gaps of these glasses can miss those of real films by about 2 eV either way. Silica's is 9.9 eV against a measured 8.9 (Afanas'ev and Stesmans, 2000), and MgO's barriers on GaN are 2.3 eV for holes and 0.1 for electrons, against a measured 1.2 and 2.8 (Supardan and colleagues, 2019)."], "against_photoemission": "This very pair wasn't compared. In the check's La₂O₃ on GaN, the barrier for holes is 0.97 eV below one group's measured value. This design may miss by another amount.", "quench_ps": 13.8, "partly_crystallised": false, "strongest_bragg_peak_of_the_cations": 0.278, "barriers_ev": {"electrons": 2.258, "holes": 0.257}, "r2scan_gap_at_one_k_point_ev": 2.183, "largest_force_left_ev_angstrom": 0.259, "structure_from_learned_potential": {"lattice_angstrom": [[9.567, 5.524, 0.0], [-9.567, 5.524, 0.0], [0.0, 0.0, 46.546]], "sites_fractional": [["Ga", 1.0, 0.4984, 0.6021], ["Ga", 0.1659, 0.8278, 0.6039], ["Ga", 0.0019, 0.0014, 0.6042], ["Ga", 0.1687, 0.3358, 0.592], ["Ga", 0.334, 0.6702, 0.6021], ["Ga", 0.3396, 0.1686, 0.6034], ["Ga", 0.4968, 0.496, 0.6024], ["Ga", 0.6635, 0.8294, 0.6035], ["Ga", 0.5071, 0.0007, 0.6048], ["Ga", 0.6688, 0.3356, 0.6031], ["Ga", 0.8332, 0.6657, 0.5951], ["Ga", 0.8345, 0.165, 0.6059], ["N", 0.165, 0.6641, 0.5881], ["N", 0.3337, 0.9975, 0.5905], ["N", 0.1702, 0.167, 0.5889], ["N", 0.3357, 0.5041, 0.5874], ["N", 0.5015, 0.8335, 0.5887], ["N", 0.5021, 0.3333, 0.5882], ["N", 0.6644, 0.6629, 0.5886], ["N", 0.8332, 0.9982, 0.5902], ["N", 0.6724, 0.17, 0.59], ["N", 0.8357, 0.5003, 0.5879], ["N", 0.0018, 0.8348, 0.5896], ["N", 0.9978, 0.3303, 0.5885], ["Ga", 0.1667, 0.6667, 0.5468], ["Ga", 0.3342, 0.9995, 0.548], ["Ga", 0.1675, 0.1639, 0.546], ["Ga", 0.3363, 0.5034, 0.5454], ["Ga", 0.5005, 0.8343, 0.5471], ["Ga", 0.5004, 0.333, 0.5469], ["Ga", 0.6649, 0.6667, 0.5462], ["Ga", 0.833, 0.0001, 0.548], ["Ga", 0.6671, 0.1665, 0.5479], ["Ga", 0.833, 0.4982, 0.5458], ["Ga", 0.0024, 0.8353, 0.5465], ["Ga", 0.9963, 0.3323, 0.5459], ["N", 0.0, 0.5, 0.5332], ["N", 0.1667, 0.8333, 0.5332], ["N", 0.0, 0.0, 0.5332], ["N", 0.1667, 0.3333, 0.5332], ["N", 0.3333, 0.6667, 0.5332], ["N", 0.3333, 0.1667, 0.5332], ["N", 0.5, 0.5, 0.5332], ["N", 0.6667, 0.8333, 0.5332], ["N", 0.5, 0.0, 0.5332], ["N", 0.6667, 0.3333, 0.5332], ["N", 0.8333, 0.6667, 0.5332], ["N", 0.8333, 0.1667, 0.5332], ["Ga", 0.0, 0.5, 0.4912], ["Ga", 0.1667, 0.8333, 0.4912], ["Ga", 0.0, 0.0, 0.4912], ["Ga", 0.1667, 0.3333, 0.4912], ["Ga", 0.3333, 0.6667, 0.4912], ["Ga", 0.3333, 0.1667, 0.4912], ["Ga", 0.5, 0.5, 0.4912], ["Ga", 0.6667, 0.8333, 0.4912], ["Ga", 0.5, 0.0, 0.4912], ["Ga", 0.6667, 0.3333, 0.4912], ["Ga", 0.8333, 0.6667, 0.4912], ["Ga", 0.8333, 0.1667, 0.4912], ["N", 0.1667, 0.6667, 0.4774], ["N", 0.3333, 1.0, 0.4774], ["N", 0.1667, 0.1667, 0.4774], ["N", 0.3333, 0.5, 0.4774], ["N", 0.5, 0.8333, 0.4774], ["N", 0.5, 0.3333, 0.4774], ["N", 0.6667, 0.6667, 0.4774], ["N", 0.8333, 1.0, 0.4774], ["N", 0.6667, 0.1667, 0.4774], ["N", 0.8333, 0.5, 0.4774], ["N", 0.0, 0.8333, 0.4774], ["N", 1.0, 0.3333, 0.4774], ["Ga", 0.1667, 0.6667, 0.4354], ["Ga", 0.3333, 1.0, 0.4354], ["Ga", 0.1667, 0.1667, 0.4354], ["Ga", 0.3333, 0.5, 0.4354], ["Ga", 0.5, 0.8333, 0.4354], ["Ga", 0.5, 0.3333, 0.4354], ["Ga", 0.6667, 0.6667, 0.4354], ["Ga", 0.8333, 1.0, 0.4354], ["Ga", 0.6667, 0.1667, 0.4354], ["Ga", 0.8333, 0.5, 0.4354], ["Ga", 0.0, 0.8333, 0.4354], ["Ga", 1.0, 0.3333, 0.4354], ["N", 0.0, 0.5, 0.4216], ["N", 0.1667, 0.8333, 0.4216], ["N", 0.0, 0.0, 0.4216], ["N", 0.1667, 0.3333, 0.4216], ["N", 0.3333, 0.6667, 0.4216], ["N", 0.3333, 0.1667, 0.4216], ["N", 0.5, 0.5, 0.4216], ["N", 0.6667, 0.8333, 0.4216], ["N", 0.5, 0.0, 0.4216], ["N", 0.6667, 0.3333, 0.4216], ["N", 0.8333, 0.6667, 0.4216], ["N", 0.8333, 0.1667, 0.4216], ["Ga", 0.0, 0.5, 0.3796], ["Ga", 0.1667, 0.8333, 0.3796], ["Ga", 0.0, 0.0, 0.3796], ["Ga", 0.1667, 0.3333, 0.3796], ["Ga", 0.3333, 0.6667, 0.3796], ["Ga", 0.3333, 0.1667, 0.3796], ["Ga", 0.5, 0.5, 0.3796], ["Ga", 0.6667, 0.8333, 0.3796], ["Ga", 0.5, 0.0, 0.3796], ["Ga", 0.6667, 0.3333, 0.3796], ["Ga", 0.8333, 0.6667, 0.3796], ["Ga", 0.8333, 0.1667, 0.3796], ["N", 0.1667, 0.6667, 0.3658], ["N", 0.3333, 1.0, 0.3658], ["N", 0.1667, 0.1667, 0.3658], ["N", 0.3333, 0.5, 0.3658], ["N", 0.5, 0.8333, 0.3658], ["N", 0.5, 0.3333, 0.3658], ["N", 0.6667, 0.6667, 0.3658], ["N", 0.8333, 1.0, 0.3658], ["N", 0.6667, 0.1667, 0.3658], ["N", 0.8333, 0.5, 0.3658], ["N", 0.0, 0.8333, 0.3658], ["N", 1.0, 0.3333, 0.3658], ["H", 0.3333, 1.0, 0.3439], ["H", 0.1667, 0.1667, 0.3439], ["H", 0.3333, 0.5, 0.3439], ["H", 0.5, 0.8333, 0.3439], ["H", 0.6667, 0.6667, 0.3439], ["H", 0.6667, 0.1667, 0.3439], ["H", 0.8333, 0.5, 0.3439], ["H", 0.0, 0.8333, 0.3439], ["H", 1.0, 0.3333, 0.3439], ["Ga", 0.9958, 0.4951, 0.0095], ["Ga", 0.1646, 0.832, 0.9995], ["Ga", 0.9976, 0.9963, 0.9993], ["Ga", 0.162, 0.3383, 0.9997], ["Ga", 0.3405, 0.6658, 0.9991], ["Ga", 0.326, 0.1661, 0.9989], ["Ga", 0.4998, 0.4993, 0.9954], ["Ga", 0.667, 0.8337, 0.0071], ["Ga", 0.4936, 0.999, 0.0], ["Ga", 0.6637, 0.3233, 0.9969], ["Ga", 0.8313, 0.6593, 0.0015], ["Ga", 0.832, 0.1639, 0.002], ["N", 0.1679, 0.6636, 0.0128], ["N", 0.3276, 0.9985, 0.0137], ["N", 0.1591, 0.1676, 0.0132], ["N", 0.3372, 0.4995, 0.0132], ["N", 0.4998, 0.8349, 0.0142], ["N", 0.5008, 0.3334, 0.0111], ["N", 0.6644, 0.6636, 0.0128], ["N", 0.8341, 0.9978, 0.015], ["N", 0.663, 0.162, 0.0142], ["N", 0.8259, 0.4904, 0.0149], ["N", 0.9977, 0.8289, 0.0141], ["N", 0.9955, 0.3291, 0.0162], ["Ga", 0.1693, 0.6689, 0.0564], ["Ga", 0.3328, 0.0007, 0.0556], ["Ga", 0.166, 0.1669, 0.0553], ["Ga", 0.3346, 0.4996, 0.0551], ["Ga", 0.4988, 0.8341, 0.0566], ["Ga", 0.5002, 0.3336, 0.0542], ["Ga", 0.6653, 0.664, 0.0561], ["Ga", 0.8353, 0.0009, 0.057], ["Ga", 0.6659, 0.1668, 0.0557], ["Ga", 0.8298, 0.4979, 0.0571], ["Ga", 0.0003, 0.8335, 0.0558], ["Ga", 0.0002, 0.3309, 0.0577], ["N", 0.0, 0.5, 0.0695], ["N", 0.1667, 0.8333, 0.0695], ["N", 0.0, 0.0, 0.0695], ["N", 0.1667, 0.3333, 0.0695], ["N", 0.3333, 0.6667, 0.0695], ["N", 0.3333, 0.1667, 0.0695], ["N", 0.5, 0.5, 0.0695], ["N", 0.6667, 0.8333, 0.0695], ["N", 0.5, 0.0, 0.0695], ["N", 0.6667, 0.3333, 0.0695], ["N", 0.8333, 0.6667, 0.0695], ["N", 0.8333, 0.1667, 0.0695], ["Ga", 0.0, 0.5, 0.1116], ["Ga", 0.1667, 0.8333, 0.1116], ["Ga", 0.0, 0.0, 0.1116], ["Ga", 0.1667, 0.3333, 0.1116], ["Ga", 0.3333, 0.6667, 0.1116], ["Ga", 0.3333, 0.1667, 0.1116], ["Ga", 0.5, 0.5, 0.1116], ["Ga", 0.6667, 0.8333, 0.1116], ["Ga", 0.5, 0.0, 0.1116], ["Ga", 0.6667, 0.3333, 0.1116], ["Ga", 0.8333, 0.6667, 0.1116], ["Ga", 0.8333, 0.1667, 0.1116], ["N", 0.1667, 0.6667, 0.1253], ["N", 0.3333, 1.0, 0.1253], ["N", 0.1667, 0.1667, 0.1253], ["N", 0.3333, 0.5, 0.1253], ["N", 0.5, 0.8333, 0.1253], ["N", 0.5, 0.3333, 0.1253], ["N", 0.6667, 0.6667, 0.1253], ["N", 0.8333, 1.0, 0.1253], ["N", 0.6667, 0.1667, 0.1253], ["N", 0.8333, 0.5, 0.1253], ["N", 0.0, 0.8333, 0.1253], ["N", 1.0, 0.3333, 0.1253], ["Ga", 0.1667, 0.6667, 0.1674], ["Ga", 0.3333, 1.0, 0.1674], ["Ga", 0.1667, 0.1667, 0.1674], ["Ga", 0.3333, 0.5, 0.1674], ["Ga", 0.5, 0.8333, 0.1674], ["Ga", 0.5, 0.3333, 0.1674], ["Ga", 0.6667, 0.6667, 0.1674], ["Ga", 0.8333, 1.0, 0.1674], ["Ga", 0.6667, 0.1667, 0.1674], ["Ga", 0.8333, 0.5, 0.1674], ["Ga", 0.0, 0.8333, 0.1674], ["Ga", 1.0, 0.3333, 0.1674], ["N", 0.0, 0.5, 0.1811], ["N", 0.1667, 0.8333, 0.1811], ["N", 0.0, 0.0, 0.1811], ["N", 0.1667, 0.3333, 0.1811], ["N", 0.3333, 0.6667, 0.1811], ["N", 0.3333, 0.1667, 0.1811], ["N", 0.5, 0.5, 0.1811], ["N", 0.6667, 0.8333, 0.1811], ["N", 0.5, 0.0, 0.1811], ["N", 0.6667, 0.3333, 0.1811], ["N", 0.8333, 0.6667, 0.1811], ["N", 0.8333, 0.1667, 0.1811], ["Ga", 0.0, 0.5, 0.2232], ["Ga", 0.1667, 0.8333, 0.2232], ["Ga", 0.0, 0.0, 0.2232], ["Ga", 0.1667, 0.3333, 0.2232], ["Ga", 0.3333, 0.6667, 0.2232], ["Ga", 0.3333, 0.1667, 0.2232], ["Ga", 0.5, 0.5, 0.2232], ["Ga", 0.6667, 0.8333, 0.2232], ["Ga", 0.5, 0.0, 0.2232], ["Ga", 0.6667, 0.3333, 0.2232], ["Ga", 0.8333, 0.6667, 0.2232], ["Ga", 0.8333, 0.1667, 0.2232], ["N", 0.1667, 0.6667, 0.2369], ["N", 0.3333, 1.0, 0.2369], ["N", 0.1667, 0.1667, 0.2369], ["N", 0.3333, 0.5, 0.2369], ["N", 0.5, 0.8333, 0.2369], ["N", 0.5, 0.3333, 0.2369], ["N", 0.6667, 0.6667, 0.2369], ["N", 0.8333, 1.0, 0.2369], ["N", 0.6667, 0.1667, 0.2369], ["N", 0.8333, 0.5, 0.2369], ["N", 0.0, 0.8333, 0.2369], ["N", 1.0, 0.3333, 0.2369], ["H", 0.3333, 1.0, 0.2589], ["H", 0.1667, 0.1667, 0.2589], ["H", 0.3333, 0.5, 0.2589], ["H", 0.5, 0.8333, 0.2589], ["H", 0.6667, 0.6667, 0.2589], ["H", 0.6667, 0.1667, 0.2589], ["H", 0.8333, 0.5, 0.2589], ["H", 0.0, 0.8333, 0.2589], ["H", 1.0, 0.3333, 0.2589], ["O", 0.1726, 0.1416, 0.7603], ["La", 0.4813, 0.6487, 0.6759], ["La", 0.6768, 0.4668, 0.9251], ["La", 0.8566, 0.6702, 0.8045], ["Hf", 0.1496, 0.6285, 0.6648], ["Hf", 0.5616, 0.372, 0.7881], ["O", 0.6677, 0.7249, 0.8301], ["Hf", 0.7228, 0.2022, 0.872], ["O", 0.8393, 0.1543, 0.9634], ["O", 0.3459, 0.3145, 0.69], ["O", 0.1131, 0.2409, 0.8954], ["La", 0.8216, 0.3221, 0.6778], ["La", 0.2808, 0.3349, 0.9317], ["O", 0.6763, 0.2996, 0.9574], ["O", 0.8333, 0.6216, 0.9632], ["O", 0.1567, 0.7972, 0.6429], ["O", 0.8002, 0.7562, 0.9147], ["O", 0.261, 0.762, 0.6981], ["O", 0.4971, 0.305, 0.7463], ["O", 0.6674, 0.9294, 0.9316], ["La", 0.1355, 0.421, 0.8669], ["O", 0.3643, 0.6947, 0.9604], ["O", 0.1201, 0.3957, 0.748], ["O", 0.9611, 0.1965, 0.7883], ["O", 0.6863, 0.821, 0.7092], ["O", 0.005, 0.5331, 0.7015], ["O", 0.4612, 0.4766, 0.6407], ["O", 0.177, 0.7127, 0.8495], ["O", 0.694, 0.9834, 0.7859], ["O", 0.7609, 0.2349, 0.7284], ["Hf", 0.5531, 0.1701, 0.7332], ["O", 0.2066, 0.4867, 0.6836], ["O", 0.9905, 0.555, 0.8008], ["Hf", 0.6759, 0.1122, 0.9401], ["O", 0.6036, 0.0497, 0.8405], ["O", 0.9892, 0.482, 0.6411], ["Hf", 0.4045, 0.8962, 0.8631], ["O", 0.3914, 0.6021, 0.7269], ["O", 0.5803, 0.5655, 0.8866], ["O", 0.1977, 0.6875, 0.7593], ["O", 0.1472, 0.3901, 0.9631], ["O", 0.3534, 0.9159, 0.8173], ["O", 0.2656, 0.9882, 0.8625], ["La", 0.3495, 0.9911, 0.6685], ["La", 0.1959, 0.2969, 0.8004], ["La", 0.1998, 0.8923, 0.743], ["O", 0.0838, 0.0777, 0.8257], ["O", 0.9246, 0.7465, 0.8558], ["La", 0.9505, 0.0365, 0.7458], ["O", 0.3417, 0.427, 0.8459], ["O", 0.32, 0.662, 0.641], ["O", 0.4876, 0.0125, 0.9608], ["O", 0.2653, 0.5345, 0.9085], ["O", 0.5366, 0.0526, 0.8946], ["O", 0.4734, 0.9774, 0.7549], ["Hf", 0.5425, 0.0182, 0.7962], ["O", 0.4468, 0.4764, 0.7859], ["O", 0.8978, 0.2487, 0.8494], ["La", 0.5088, 0.7084, 0.9215], ["O", 0.3579, 0.0566, 0.7151], ["La", 0.791, 0.6573, 0.7259], ["Hf", 0.7507, 0.7371, 0.871], ["O", 0.01, 0.146, 0.6996], ["La", 0.8925, 0.3525, 0.7714], ["Hf", 0.1901, 0.5698, 0.725], ["La", 0.8432, 0.0339, 0.8263], ["Hf", 0.4525, 0.6247, 0.8267], ["La", 0.3198, 0.3526, 0.7352], ["O", 0.5256, 0.0065, 0.6433], ["O", 0.7963, 0.9342, 0.8735], ["Hf", 0.5248, 0.3628, 0.667], ["O", 0.2824, 0.8142, 0.9006], ["O", 0.8628, 0.1753, 0.6452], ["Hf", 0.2207, 0.0116, 0.8217], ["O", 0.4323, 0.7502, 0.7979], ["O", 0.0222, 0.0228, 0.6429], ["O", 0.6526, 0.4605, 0.8247], ["O", 0.7841, 0.7876, 0.7654], ["O", 0.3801, 0.2019, 0.8111], ["O", 0.6236, 0.5384, 0.6901], ["O", 0.9878, 0.6423, 0.9118], ["La", 0.337, 0.0357, 0.9264], ["O", 0.5096, 0.5174, 0.9552], ["O", 0.2926, 0.1631, 0.9608], ["La", 0.1584, 0.2598, 0.6629], ["La", 0.4808, 0.3342, 0.8613], ["O", 0.0924, 0.9272, 0.9085], ["Hf", 0.0947, 0.7822, 0.8805], ["La", 0.8263, 0.968, 0.671], ["O", 0.6978, 0.3605, 0.8793], ["La", 0.9165, 0.0483, 0.9155], ["O", 0.749, 0.5064, 0.7674], ["O", 0.4483, 0.7402, 0.8604], ["O", 0.6563, 0.8, 0.642], ["La", 0.1484, 0.5942, 0.94], ["O", 0.5823, 0.2401, 0.6904], ["O", 0.6296, 0.2199, 0.7836], ["Hf", 0.1975, 0.6874, 0.8048], ["O", 0.1481, 0.8127, 0.96], ["O", 0.1121, 0.8481, 0.795], ["O", 0.2189, 0.5224, 0.8167], ["O", 0.6818, 0.3757, 0.6413], ["Hf", 0.967, 0.7929, 0.9403], ["O", 0.8191, 0.2067, 0.9079], ["O", 0.3531, 0.1862, 0.6427], ["La", 0.5682, 0.7831, 0.7553], ["O", 0.9956, 0.8627, 0.7232], ["O", 0.9649, 0.9533, 0.9608], ["O", 0.441, 0.2774, 0.9094]]}, "structure_after_r2scan": {"lattice_angstrom": [[9.567, 5.524, 0.0], [-9.567, 5.524, 0.0], [0.0, 0.0, 46.546]], "sites_fractional": [["Ga", 0.0, 0.4997, 0.6024], ["Ga", 0.1662, 0.8293, 0.6042], ["Ga", 0.0034, 0.0037, 0.604], ["Ga", 0.1704, 0.3373, 0.5918], ["Ga", 0.3321, 0.6686, 0.6047], ["Ga", 0.3394, 0.17, 0.6036], ["Ga", 0.5014, 0.4997, 0.6013], ["Ga", 0.6682, 0.8327, 0.6059], ["Ga", 0.5045, 0.0002, 0.6056], ["Ga", 0.6685, 0.3353, 0.6031], ["Ga", 0.8337, 0.6663, 0.5958], ["Ga", 0.8364, 0.1653, 0.6075], ["N", 0.1662, 0.6653, 0.5886], ["N", 0.3331, 0.9987, 0.5903], ["N", 0.1714, 0.1688, 0.5883], ["N", 0.3369, 0.506, 0.5877], ["N", 0.502, 0.832, 0.5903], ["N", 0.5028, 0.3339, 0.5879], ["N", 0.668, 0.6682, 0.5884], ["N", 0.8345, 0.0004, 0.5905], ["N", 0.6727, 0.1689, 0.5906], ["N", 0.8354, 0.5007, 0.5878], ["N", 0.002, 0.8355, 0.5895], ["N", 0.9988, 0.3317, 0.5887], ["Ga", 0.1673, 0.667, 0.5474], ["Ga", 0.3342, 0.9996, 0.5483], ["Ga", 0.1676, 0.164, 0.5461], ["Ga", 0.3365, 0.5043, 0.5458], ["Ga", 0.5006, 0.8339, 0.5484], ["Ga", 0.5004, 0.3327, 0.5469], ["Ga", 0.6658, 0.668, 0.5465], ["Ga", 0.8325, 0.0002, 0.5485], ["Ga", 0.6673, 0.1661, 0.5485], ["Ga", 0.833, 0.4985, 0.5461], ["Ga", 0.0024, 0.8352, 0.5469], ["Ga", 0.9959, 0.3322, 0.5464], ["N", 0.0, 0.5, 0.5332], ["N", 0.1667, 0.8333, 0.5332], ["N", 0.0, 0.0, 0.5332], ["N", 0.1667, 0.3333, 0.5332], ["N", 0.3333, 0.6667, 0.5332], ["N", 0.3333, 0.1667, 0.5332], ["N", 0.5, 0.5, 0.5332], ["N", 0.6667, 0.8333, 0.5332], ["N", 0.5, 0.0, 0.5332], ["N", 0.6667, 0.3333, 0.5332], ["N", 0.8333, 0.6667, 0.5332], ["N", 0.8333, 0.1667, 0.5332], ["Ga", 0.0, 0.5, 0.4912], ["Ga", 0.1667, 0.8333, 0.4912], ["Ga", 0.0, 0.0, 0.4912], ["Ga", 0.1667, 0.3333, 0.4912], ["Ga", 0.3333, 0.6667, 0.4912], ["Ga", 0.3333, 0.1667, 0.4912], ["Ga", 0.5, 0.5, 0.4912], ["Ga", 0.6667, 0.8333, 0.4912], ["Ga", 0.5, 0.0, 0.4912], ["Ga", 0.6667, 0.3333, 0.4912], ["Ga", 0.8333, 0.6667, 0.4912], ["Ga", 0.8333, 0.1667, 0.4912], ["N", 0.1667, 0.6667, 0.4774], ["N", 0.3333, 1.0, 0.4774], ["N", 0.1667, 0.1667, 0.4774], ["N", 0.3333, 0.5, 0.4774], ["N", 0.5, 0.8333, 0.4774], ["N", 0.5, 0.3333, 0.4774], ["N", 0.6667, 0.6667, 0.4774], ["N", 0.8333, 1.0, 0.4774], ["N", 0.6667, 0.1667, 0.4774], ["N", 0.8333, 0.5, 0.4774], ["N", 0.0, 0.8333, 0.4774], ["N", 1.0, 0.3333, 0.4774], ["Ga", 0.1667, 0.6667, 0.4354], ["Ga", 0.3333, 1.0, 0.4354], ["Ga", 0.1667, 0.1667, 0.4354], ["Ga", 0.3333, 0.5, 0.4354], ["Ga", 0.5, 0.8333, 0.4354], ["Ga", 0.5, 0.3333, 0.4354], ["Ga", 0.6667, 0.6667, 0.4354], ["Ga", 0.8333, 1.0, 0.4354], ["Ga", 0.6667, 0.1667, 0.4354], ["Ga", 0.8333, 0.5, 0.4354], ["Ga", 0.0, 0.8333, 0.4354], ["Ga", 1.0, 0.3333, 0.4354], ["N", 0.0, 0.5, 0.4216], ["N", 0.1667, 0.8333, 0.4216], ["N", 0.0, 0.0, 0.4216], ["N", 0.1667, 0.3333, 0.4216], ["N", 0.3333, 0.6667, 0.4216], ["N", 0.3333, 0.1667, 0.4216], ["N", 0.5, 0.5, 0.4216], ["N", 0.6667, 0.8333, 0.4216], ["N", 0.5, 0.0, 0.4216], ["N", 0.6667, 0.3333, 0.4216], ["N", 0.8333, 0.6667, 0.4216], ["N", 0.8333, 0.1667, 0.4216], ["Ga", 0.0, 0.5, 0.3796], ["Ga", 0.1667, 0.8333, 0.3796], ["Ga", 0.0, 0.0, 0.3796], ["Ga", 0.1667, 0.3333, 0.3796], ["Ga", 0.3333, 0.6667, 0.3796], ["Ga", 0.3333, 0.1667, 0.3796], ["Ga", 0.5, 0.5, 0.3796], ["Ga", 0.6667, 0.8333, 0.3796], ["Ga", 0.5, 0.0, 0.3796], ["Ga", 0.6667, 0.3333, 0.3796], ["Ga", 0.8333, 0.6667, 0.3796], ["Ga", 0.8333, 0.1667, 0.3796], ["N", 0.1667, 0.6667, 0.3658], ["N", 0.3333, 1.0, 0.3658], ["N", 0.1667, 0.1667, 0.3658], ["N", 0.3333, 0.5, 0.3658], ["N", 0.5, 0.8333, 0.3658], ["N", 0.5, 0.3333, 0.3658], ["N", 0.6667, 0.6667, 0.3658], ["N", 0.8333, 1.0, 0.3658], ["N", 0.6667, 0.1667, 0.3658], ["N", 0.8333, 0.5, 0.3658], ["N", 0.0, 0.8333, 0.3658], ["N", 1.0, 0.3333, 0.3658], ["H", 0.3333, 1.0, 0.3439], ["H", 0.1667, 0.1667, 0.3439], ["H", 0.3333, 0.5, 0.3439], ["H", 0.5, 0.8333, 0.3439], ["H", 0.6667, 0.6667, 0.3439], ["H", 0.6667, 0.1667, 0.3439], ["H", 0.8333, 0.5, 0.3439], ["H", 0.0, 0.8333, 0.3439], ["H", 1.0, 0.3333, 0.3439], ["Ga", 0.9973, 0.4959, 0.008], ["Ga", 0.1645, 0.8346, 0.9991], ["Ga", 0.9977, 0.9984, 0.9989], ["Ga", 0.1617, 0.3414, 0.9996], ["Ga", 0.3404, 0.6669, 0.9981], ["Ga", 0.3259, 0.1683, 0.9984], ["Ga", 0.5007, 0.5014, 0.9953], ["Ga", 0.6671, 0.8354, 0.0057], ["Ga", 0.4936, 0.0012, 0.9992], ["Ga", 0.6647, 0.3264, 0.9968], ["Ga", 0.8326, 0.6618, 0.0009], ["Ga", 0.8321, 0.1656, 0.0017], ["N", 0.1685, 0.6659, 0.0126], ["N", 0.328, 0.0008, 0.0135], ["N", 0.1591, 0.17, 0.0132], ["N", 0.3382, 0.502, 0.0132], ["N", 0.5002, 0.8368, 0.0138], ["N", 0.501, 0.3349, 0.0113], ["N", 0.6655, 0.666, 0.0129], ["N", 0.8337, 0.9993, 0.0148], ["N", 0.663, 0.1638, 0.014], ["N", 0.8281, 0.4929, 0.0146], ["N", 0.9981, 0.8314, 0.0142], ["N", 0.9951, 0.3301, 0.0164], ["Ga", 0.1691, 0.6688, 0.0558], ["Ga", 0.3328, 0.001, 0.0552], ["Ga", 0.1658, 0.1672, 0.0549], ["Ga", 0.3348, 0.5001, 0.0548], ["Ga", 0.499, 0.8345, 0.056], ["Ga", 0.5001, 0.3337, 0.0539], ["Ga", 0.6654, 0.6646, 0.0557], ["Ga", 0.835, 0.0009, 0.0565], ["Ga", 0.6657, 0.1668, 0.0553], ["Ga", 0.8303, 0.4981, 0.0565], ["Ga", 0.0003, 0.8338, 0.0555], ["Ga", 0.0, 0.3314, 0.0575], ["N", 0.0, 0.5, 0.0695], ["N", 0.1667, 0.8333, 0.0695], ["N", 0.0, 0.0, 0.0695], ["N", 0.1667, 0.3333, 0.0695], ["N", 0.3333, 0.6667, 0.0695], ["N", 0.3333, 0.1667, 0.0695], ["N", 0.5, 0.5, 0.0695], ["N", 0.6667, 0.8333, 0.0695], ["N", 0.5, 0.0, 0.0695], ["N", 0.6667, 0.3333, 0.0695], ["N", 0.8333, 0.6667, 0.0695], ["N", 0.8333, 0.1667, 0.0695], ["Ga", 0.0, 0.5, 0.1116], ["Ga", 0.1667, 0.8333, 0.1116], ["Ga", 0.0, 0.0, 0.1116], ["Ga", 0.1667, 0.3333, 0.1116], ["Ga", 0.3333, 0.6667, 0.1116], ["Ga", 0.3333, 0.1667, 0.1116], ["Ga", 0.5, 0.5, 0.1116], ["Ga", 0.6667, 0.8333, 0.1116], ["Ga", 0.5, 0.0, 0.1116], ["Ga", 0.6667, 0.3333, 0.1116], ["Ga", 0.8333, 0.6667, 0.1116], ["Ga", 0.8333, 0.1667, 0.1116], ["N", 0.1667, 0.6667, 0.1253], ["N", 0.3333, 1.0, 0.1253], ["N", 0.1667, 0.1667, 0.1253], ["N", 0.3333, 0.5, 0.1253], ["N", 0.5, 0.8333, 0.1253], ["N", 0.5, 0.3333, 0.1253], ["N", 0.6667, 0.6667, 0.1253], ["N", 0.8333, 1.0, 0.1253], ["N", 0.6667, 0.1667, 0.1253], ["N", 0.8333, 0.5, 0.1253], ["N", 0.0, 0.8333, 0.1253], ["N", 1.0, 0.3333, 0.1253], ["Ga", 0.1667, 0.6667, 0.1674], ["Ga", 0.3333, 1.0, 0.1674], ["Ga", 0.1667, 0.1667, 0.1674], ["Ga", 0.3333, 0.5, 0.1674], ["Ga", 0.5, 0.8333, 0.1674], ["Ga", 0.5, 0.3333, 0.1674], ["Ga", 0.6667, 0.6667, 0.1674], ["Ga", 0.8333, 1.0, 0.1674], ["Ga", 0.6667, 0.1667, 0.1674], ["Ga", 0.8333, 0.5, 0.1674], ["Ga", 0.0, 0.8333, 0.1674], ["Ga", 1.0, 0.3333, 0.1674], ["N", 0.0, 0.5, 0.1811], ["N", 0.1667, 0.8333, 0.1811], ["N", 0.0, 0.0, 0.1811], ["N", 0.1667, 0.3333, 0.1811], ["N", 0.3333, 0.6667, 0.1811], ["N", 0.3333, 0.1667, 0.1811], ["N", 0.5, 0.5, 0.1811], ["N", 0.6667, 0.8333, 0.1811], ["N", 0.5, 0.0, 0.1811], ["N", 0.6667, 0.3333, 0.1811], ["N", 0.8333, 0.6667, 0.1811], ["N", 0.8333, 0.1667, 0.1811], ["Ga", 0.0, 0.5, 0.2232], ["Ga", 0.1667, 0.8333, 0.2232], ["Ga", 0.0, 0.0, 0.2232], ["Ga", 0.1667, 0.3333, 0.2232], ["Ga", 0.3333, 0.6667, 0.2232], ["Ga", 0.3333, 0.1667, 0.2232], ["Ga", 0.5, 0.5, 0.2232], ["Ga", 0.6667, 0.8333, 0.2232], ["Ga", 0.5, 0.0, 0.2232], ["Ga", 0.6667, 0.3333, 0.2232], ["Ga", 0.8333, 0.6667, 0.2232], ["Ga", 0.8333, 0.1667, 0.2232], ["N", 0.1667, 0.6667, 0.2369], ["N", 0.3333, 1.0, 0.2369], ["N", 0.1667, 0.1667, 0.2369], ["N", 0.3333, 0.5, 0.2369], ["N", 0.5, 0.8333, 0.2369], ["N", 0.5, 0.3333, 0.2369], ["N", 0.6667, 0.6667, 0.2369], ["N", 0.8333, 1.0, 0.2369], ["N", 0.6667, 0.1667, 0.2369], ["N", 0.8333, 0.5, 0.2369], ["N", 0.0, 0.8333, 0.2369], ["N", 1.0, 0.3333, 0.2369], ["H", 0.3333, 1.0, 0.2589], ["H", 0.1667, 0.1667, 0.2589], ["H", 0.3333, 0.5, 0.2589], ["H", 0.5, 0.8333, 0.2589], ["H", 0.6667, 0.6667, 0.2589], ["H", 0.6667, 0.1667, 0.2589], ["H", 0.8333, 0.5, 0.2589], ["H", 0.0, 0.8333, 0.2589], ["H", 1.0, 0.3333, 0.2589], ["O", 0.1412, 0.1035, 0.7615], ["La", 0.4908, 0.6516, 0.6775], ["La", 0.6741, 0.4738, 0.9242], ["La", 0.8556, 0.6673, 0.8053], ["Hf", 0.1312, 0.6301, 0.6671], ["Hf", 0.5556, 0.3736, 0.7884], ["O", 0.667, 0.7331, 0.8296], ["Hf", 0.7173, 0.204, 0.8705], ["O", 0.8415, 0.1635, 0.9633], ["O", 0.3466, 0.3589, 0.6852], ["O", 0.1108, 0.2493, 0.897], ["La", 0.8082, 0.318, 0.6778], ["La", 0.2817, 0.3466, 0.9319], ["O", 0.68, 0.3086, 0.9576], ["O", 0.8353, 0.6261, 0.9629], ["O", 0.1517, 0.8004, 0.6432], ["O", 0.7961, 0.7609, 0.9145], ["O", 0.2471, 0.7646, 0.6995], ["O", 0.4904, 0.3243, 0.746], ["O", 0.6661, 0.9372, 0.933], ["La", 0.1306, 0.4244, 0.8667], ["O", 0.3689, 0.7038, 0.9599], ["O", 0.1267, 0.3984, 0.7503], ["O", 0.9499, 0.1946, 0.7877], ["O", 0.6868, 0.8174, 0.712], ["O", 0.9665, 0.5466, 0.7001], ["O", 0.4849, 0.4969, 0.6394], ["O", 0.1796, 0.7213, 0.8492], ["O", 0.6884, 0.9708, 0.7801], ["O", 0.7466, 0.2484, 0.7283], ["Hf", 0.5364, 0.1787, 0.7338], ["O", 0.1608, 0.4768, 0.6871], ["O", 0.9882, 0.5527, 0.8022], ["Hf", 0.6788, 0.1227, 0.9401], ["O", 0.6059, 0.0512, 0.8373], ["O", 0.9818, 0.4837, 0.6411], ["Hf", 0.4031, 0.9025, 0.861], ["O", 0.3904, 0.6049, 0.7261], ["O", 0.5776, 0.57, 0.886], ["O", 0.185, 0.6888, 0.7594], ["O", 0.1471, 0.4044, 0.9642], ["O", 0.3516, 0.9258, 0.8163], ["O", 0.2593, 0.9958, 0.8607], ["La", 0.3377, 0.9959, 0.6701], ["La", 0.1881, 0.3067, 0.7985], ["La", 0.1802, 0.8947, 0.7423], ["O", 0.0776, 0.0852, 0.8253], ["O", 0.9211, 0.7504, 0.8559], ["La", 0.9132, 0.0182, 0.7492], ["O", 0.3359, 0.4323, 0.8465], ["O", 0.3041, 0.6449, 0.6433], ["O", 0.4873, 0.0229, 0.9604], ["O", 0.2657, 0.542, 0.908], ["O", 0.5309, 0.0568, 0.8919], ["O", 0.4435, 0.9859, 0.7535], ["Hf", 0.5318, 0.0013, 0.7924], ["O", 0.4639, 0.5075, 0.7892], ["O", 0.8962, 0.2523, 0.849], ["La", 0.5092, 0.7204, 0.9192], ["O", 0.3276, 0.0857, 0.7166], ["La", 0.808, 0.6299, 0.7232], ["Hf", 0.7475, 0.7421, 0.8702], ["O", 0.0341, 0.1508, 0.7008], ["La", 0.878, 0.3542, 0.772], ["Hf", 0.1981, 0.5727, 0.7273], ["La", 0.834, 0.0347, 0.8258], ["Hf", 0.4467, 0.6272, 0.8269], ["La", 0.273, 0.2896, 0.7297], ["O", 0.5069, 0.0018, 0.644], ["O", 0.7918, 0.938, 0.8735], ["Hf", 0.5199, 0.3661, 0.6659], ["O", 0.2804, 0.8227, 0.9001], ["O", 0.8745, 0.1819, 0.6463], ["Hf", 0.2143, 0.0203, 0.8199], ["O", 0.4328, 0.7617, 0.7978], ["O", 0.0377, 0.0319, 0.642], ["O", 0.6481, 0.4571, 0.8249], ["O", 0.8102, 0.7855, 0.7659], ["O", 0.3699, 0.2151, 0.8095], ["O", 0.6384, 0.5421, 0.6889], ["O", 0.9883, 0.6514, 0.911], ["La", 0.336, 0.0431, 0.9252], ["O", 0.5107, 0.5207, 0.9557], ["O", 0.2887, 0.1684, 0.9608], ["La", 0.1333, 0.2749, 0.6611], ["La", 0.4736, 0.3362, 0.8608], ["O", 0.0909, 0.9351, 0.9083], ["Hf", 0.0957, 0.7925, 0.8794], ["La", 0.8664, 0.9299, 0.6769], ["O", 0.6927, 0.3613, 0.8792], ["La", 0.9147, 0.0519, 0.915], ["O", 0.7498, 0.4975, 0.7682], ["O", 0.4503, 0.7496, 0.8611], ["O", 0.6805, 0.8125, 0.6444], ["La", 0.1527, 0.6092, 0.9384], ["O", 0.5602, 0.2309, 0.6899], ["O", 0.6122, 0.2132, 0.7824], ["Hf", 0.1933, 0.6946, 0.8043], ["O", 0.1466, 0.8193, 0.9599], ["O", 0.1075, 0.8456, 0.7957], ["O", 0.2215, 0.5312, 0.8164], ["O", 0.677, 0.3714, 0.6412], ["Hf", 0.9649, 0.7971, 0.9393], ["O", 0.8119, 0.2071, 0.9068], ["O", 0.3545, 0.1915, 0.6425], ["La", 0.5701, 0.7339, 0.7593], ["O", 0.9787, 0.8534, 0.7136], ["O", 0.9605, 0.9546, 0.9609], ["O", 0.4384, 0.284, 0.9096]]}, "definitions": "The barrier for holes is the channel's valence edge less the insulator's, and that for electrons is the insulator's conduction edge less the channel's. By our own rule, the glass's valence edge passes over one filled level for every 20 anions, which in oxides usually puts it 0.2 to 0.7 eV under the highest, and with nitrogen can put it further. Its conduction edge passes over up to as many empty levels that are spread over fewer than ten atoms.", "run_times": ["r²SCAN and HSE06 on the channel's crystal (4 atoms): 11 s on 16 vCPUs (Intel Xeon).", "melt, quench and vibrations of the glass with PET-MAD, 6 runs (100 atoms): 1,805 to 3,463 s each on 4 vCPUs (AMD EPYC).", "r²SCAN relaxation of the glass in the DFT code, 6 runs (100 atoms): 272 to 474 s each on 16 vCPUs (AMD EPYC, Intel Xeon).", "levels of the glass in the DFT code, once with HSE06 and twice with dielectric-dependent PBE0, 6 runs (100 atoms): 453 to 999 s each on 16 vCPUs (AMD EPYC, Intel Xeon).", "melt and quench of the insulator on the channel with PET-MAD, 10 runs (277 atoms): 908 to 1,810 s each on 16 vCPUs (AMD EPYC, Intel Xeon).", "r²SCAN relaxation of the stack in the DFT code, 10 runs (367 atoms): 410 to 1,238 s each on 16 vCPUs (AMD EPYC, Intel Xeon)."]}